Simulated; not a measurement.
{"formula": "Ba3Ta2MoO9", "space_group": "P-3m1", "property": "magnetic moments under pressure", "method": {"name": "r²SCAN+U (U = 2.7 eV on Mo), from cells of slightly less and more volume with the shape and atoms relaxed, at 0 K", "program": "dft", "known_error": "In our tests of r²SCAN on three strongly magnetic metals, the net moment's fall with pressure was within 12% of the measured one in two of them, but three times too small in YFe₂, and in 29 crystals whose d ln m/d ln V was 1 or more, another meta-GGA found no magnetic order in half, and typically differed by a factor of two in the rest."}, "notes": ["The values leave out spin–orbit coupling.", "The remaining notes are on the crystal's structure and ground state.", "r²SCAN+U can choose the wrong magnetic order, or give one to a crystal that really has none."], "caution": "The crystal's structure or ground state is in some doubt; see the notes after the results.", "values": {"log_moment_slope_with_log_volume": 0.58, "hydrostatic_bulk_modulus_GPa": 175}, "structure": {"cell": {"a": 5.806, "c": 7.126}, "sites": [["Ba", "1a", 0, 0, 0], ["Ba", "2d", "1/3", "2/3", 0.3382], ["Ta", "2d", "1/3", "2/3", 0.8316], ["Mo", "1b", 0, 0, 0.5], ["O", "3e", 0.5, 0, 0], ["O", "6i", 0.1713, 0.8287, 0.6749]], "relaxed_in": "r²SCAN+U (U = 2.7 eV on Mo)", "starting_structure": "a calculated one from the Alexandria database"}, "ground_state": {"method": "r²SCAN+U", "program": "dft", "energy_above_hull_meV_per_atom": 54, "magnetic_order": "ferromagnetic"}, "notes_on_the_results": {"notes": ["With 2% less and more volume (steps of 0.02 in ln V), and the shape and atoms relaxed, in the same magnetic order, the pressure changes by +3.67 and −3.34 GPa, which is a bulk modulus of 175 GPa. Each 1% of volume changes a by 0.34% and c by 0.33%.", "The integral of the spin density's size, which is 0.23 μB per atom, changes by −1.23% when squeezed and by +1.11% when stretched, so d ln m/d ln V is 0.58. The net moment doesn't change.", "The remaining notes are on the crystal's structure and ground state.", "The lowest calculated mixture of competing phases rests on the fitted energy of Mo, with which that metal's compounds are usually off by 0.1 eV for each of its atoms, and seldom by over 0.3. Alloys and other metal-rich compounds of Mo are left out in r²SCAN+U, and one of them might lower the mixture.", "The Mo ions lie on a symmetry axis and, by a rough count from the net moment, may have their d level partly filled, and no run started from a Jahn–Teller distortion that alternates from ion to ion. So r²SCAN+U could have missed a gap that needs such a distortion, or an order of the orbitals or charges.", "The ground state's Fermi level lies about 0.8 eV above a gap of about 1.3 eV, with 1 electron between them for every 15 atoms.", "The crystal comes out as a metal with its U, which suits insulators: a U favours moments, and an order of charges or orbitals that would open a gap can be missed."]}, "run_times": {"this_property": ["r²SCAN+U relaxation in a fixed cell, 5 runs (15 atoms, 525 k-points, spin-polarised): from 22 s (2 steps) to 39 s (5 steps) on 16 vCPUs (AMD EPYC), summing to 2.5 min."]}}